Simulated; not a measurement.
{"series": "Capture at the levels of Y_Hf–v_O in Hf₀.₅Zr₀.₅O₂ in hafnia's polar orthorhombic form, with Hf and Zr in alternate (001) planes", "what_changes": "the charge", "about": "These values are gathered from the members' own records, and the series may have further members that aren't given here. A pair of members is compared in the methods that have both. The methods disagree on it if two put it in opposite orders, each by more than any stated margin, and it's otherwise too close to tell if one is within that margin. Signs are counted likewise. A percentage is null where the mean size is within the margin. Agreement between methods doesn't show that they're right.", "quantities": [{"quantity": "the level above the valence band, in eV", "methods_and_checks": ["DFT, in supercells of 120 to 224 sites, with the screened hybrid HSE06, r²SCAN with 1/ε∞ of exact exchange (DD-r²SCAN), the middle-range hybrid HISS and plain r²SCAN. Each has its own band edges and its own curves, along the line between the two charges' minima. A small v is a vacancy. HSE06's levels passed their lab check, missing 55 measured ones, mostly in Si, Ge and GaN, by 0.13 eV on average (10% of the gap), while HISS's and r²SCAN's failed it. HSE06's differences within a host missed by 0.14 eV, nearly their own mean size, its only three in oxides were about 0.4 eV too shallow, and no gate oxide or silicon nitride was checked."], "members": [{"member": "(+1/0)", "note": "It lies on site 2 of O's 4 kinds (2 Hf and 1 Zr at a mean 2.11 Å in the crystal).", "HSE06": 3.89, "DD-r²SCAN": 4.21, "HISS": 4.51, "r²SCAN": 3.06}, {"member": "(-1/-2)", "note": "It lies on site 4 of O's 4 kinds (2 Hf and 2 Zr at a mean 2.19 Å in the crystal). -2 is never the stable charge. Its own record has further notes. It's outside the gap in r²SCAN.", "HSE06": 5.38, "DD-r²SCAN": 5.76, "HISS": 6.12, "r²SCAN": 4.51}, {"member": "(-2/-3)", "note": "It lies on site 2 of O's 4 kinds (2 Hf and 1 Zr at a mean 2.11 Å in the crystal). -2 is never the stable charge. Its own record has further notes.", "HSE06": 5.22, "DD-r²SCAN": 5.7, "HISS": 6.0, "r²SCAN": 4.43}], "agreement": {"margin": 0.03, "all methods": {"on_each_member's_sign": {"disagree": 0}, "on_each_pair's_order": {"disagree": 0}}, "DD-r²SCAN against HSE06": {"on_each_member's_sign": {"disagree": 0}, "on_each_pair's_order": {"disagree": 0}, "mean_difference": 0.393, "mean_absolute_difference_as_percent_of_the_mean_size": 8.1, "mean_absolute_difference_in_changes_between_members_as_percent_of_their_mean_size": 10.7}, "HISS against HSE06": {"on_each_member's_sign": {"disagree": 0}, "on_each_pair's_order": {"disagree": 0}, "mean_difference": 0.713, "mean_absolute_difference_as_percent_of_the_mean_size": 14.8, "mean_absolute_difference_in_changes_between_members_as_percent_of_their_mean_size": 10.7}, "r²SCAN against HSE06": {"on_each_member's_sign": {"disagree": 0}, "on_each_pair's_order": {"disagree": 0}, "mean_difference": -0.83, "mean_absolute_difference_as_percent_of_the_mean_size": 17.2, "mean_absolute_difference_in_changes_between_members_as_percent_of_their_mean_size": 5.4}}}, {"quantity": "the mean of the two charges' relaxation energies, in eV", "methods_and_checks": ["DFT, in supercells of 120 to 224 sites, with the screened hybrid HSE06, r²SCAN with 1/ε∞ of exact exchange (DD-r²SCAN), the middle-range hybrid HISS and plain r²SCAN. Each has its own band edges and its own curves, along the line between the two charges' minima. A small v is a vacancy. These missed their lab check: 20 in HSE06, mostly in GaN, were too large by 0.17 eV on average (53% of their mean), as an offset and not a factor, though changes within a host were good to 28%."], "members": [{"member": "(+1/0)", "note": "It lies on site 2 of O's 4 kinds (2 Hf and 1 Zr at a mean 2.11 Å in the crystal).", "HSE06": 1.14, "DD-r²SCAN": 1.18, "HISS": 1.23, "r²SCAN": 1.07}, {"member": "(-1/-2)", "note": "It lies on site 4 of O's 4 kinds (2 Hf and 2 Zr at a mean 2.19 Å in the crystal). -2 is never the stable charge. Its own record has further notes. HSE06's, DD-r²SCAN's, HISS's and r²SCAN's rest on an extended curve.", "HSE06": 0.73, "DD-r²SCAN": 0.76, "HISS": 0.79}, {"member": "(-2/-3)", "note": "It lies on site 2 of O's 4 kinds (2 Hf and 1 Zr at a mean 2.11 Å in the crystal). -2 is never the stable charge. Its own record has further notes.", "HSE06": 0.8, "DD-r²SCAN": 0.82, "HISS": 0.86, "r²SCAN": 0.7}]}, {"quantity": "the classical barrier to capturing an electron, in eV, where the level is in the gap and the curves give one under 2.5", "methods_and_checks": ["DFT, in supercells of 120 to 224 sites, with the screened hybrid HSE06, r²SCAN with 1/ε∞ of exact exchange (DD-r²SCAN), the middle-range hybrid HISS and plain r²SCAN. Each has its own band edges and its own curves, along the line between the two charges' minima. A small v is a vacancy. These missed their lab check: half of 16 in HSE06 were 0.12 to 2.3 eV where the measured activation energy is under 0.09, so a high one doesn't show that the real capture is slow."], "members": [{"member": "(+1/0)", "note": "It lies on site 2 of O's 4 kinds (2 Hf and 1 Zr at a mean 2.11 Å in the crystal). r²SCAN's rests on an extended curve.", "HSE06": 0.09, "r²SCAN": 0.03}, {"member": "(-1/-2)", "note": "It lies on site 4 of O's 4 kinds (2 Hf and 2 Zr at a mean 2.19 Å in the crystal). -2 is never the stable charge. Its own record has further notes. HSE06's, DD-r²SCAN's and HISS's rest on an extended curve.", "HSE06": 0.08, "DD-r²SCAN": 0.01, "HISS": 0.05}, {"member": "(-2/-3)", "note": "It lies on site 2 of O's 4 kinds (2 Hf and 1 Zr at a mean 2.11 Å in the crystal). -2 is never the stable charge. Its own record has further notes.", "HSE06": 0.05, "DD-r²SCAN": 0.01, "HISS": 0.04}]}]}